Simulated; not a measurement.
{"formula": "ScMn3B2", "space_group": "P6/mmm", "property": "relaxed structure and formation energy", "method": {"name": "r²SCAN", "program": "dft", "known_error": "On magnetic metals in our tests, it missed measured formation enthalpies by 0.08 eV per atom and volumes by 2% on average. Its competing phases and elements may have used any of our builds. Put on one zero, their energies agreed within 0.13 meV per atom in nine of ten, but about one magnetic run in fifty ended in another state."}, "notes": ["A learned potential took the relaxation's first steps, and DFT finished it. No distortion of lower symmetry was looked for, except any that an order of spins or orbitals brings, so the crystal may be unstable against one.", "The hull is built from a list of measured and predicted phases of these elements, in the same method. Most of those were relaxed by a learned potential and then loosely by DFT, which in a few left the potential's cell as it was.", "In our tests the cohesive energies of 22 transition metals missed by 0.4 eV per atom on average, and a compound carries its elements' errors in proportion.", "The states at the Fermi level are averaged over about 0.1 eV.", "The formation energy is relative to hcp Sc (ferromagnetic in r²SCAN, unlike the real metal; the moments lower that metal by about 40 meV per Sc atom), antiferromagnetic δ-Mn (lower in r²SCAN than its usual form) and α-rhombohedral B.", "Our list of phases has no other structure of this formula, so none was compared.", "r²SCAN can give a metal moments that are too large, or that the real one lacks, and can choose the wrong order."], "values": {"formation_energy_eV_per_atom": -0.36, "energy_above_hull_meV_per_atom": 92, "cohesive_energy_eV_per_atom": 4.71, "band_gap_eV": 0.0, "states_at_fermi_level_per_eV_per_atom": 0.47, "unenhanced_sommerfeld_coefficient_mJ_per_K2_per_mol_of_atoms": 1.11, "density_g_per_cm3": 5.61, "volume_Å3_per_atom": 11.41, "magnetic_order": "ferromagnetic", "kind_of_order_is_decided_in_this_method": true, "net_moment_μB_per_formula_unit": 6.15, "dimensions_of_bonding": 3, "is_polar": false, "nearest_neighbours_Å": {"Mn–B": 2.11, "Sc–B": 2.96}, "neighbours": {"Sc": "6 B at 2.96 Å, 12 Mn at 2.97 Å and 2 Sc at 3.00 Å", "Mn": "4 B at 2.11 Å, 6 Mn (4 at 2.56 and 2 at 3.00 Å) and 4 Sc at 2.97 Å", "B": "6 Mn at 2.11 Å and 3 Sc at 2.96 Å"}, "lowest_mixture_of_other_formulas": [{"formula": "ScB2", "space_group": "P6/mmm", "share_of_atoms": 0.5, "formation_energy_eV_per_atom": -0.903, "structure_is_from": "the Materials Project"}, {"formula": "Mn", "share_of_atoms": 0.5}], "energy_above_that_mixture_meV_per_atom": 92}, "structure": {"cell": {"a": 5.129, "c": 3.004}, "sites": [["Sc", "1a", 0, 0, 0], ["Mn", "3g", 0.5, 0, 0.5], ["B", "2c", "1/3", "2/3", 0]], "relaxed_in": "r²SCAN", "before_relaxation": {"source": "a calculated one from the Alexandria database", "space_group": "P6/mmm", "cell": {"a": 5.134, "c": 2.938}, "sites": [["Sc", "1a", 0, 0, 0], ["Mn", "3g", 0.5, 0, 0.5], ["B", "2c", "1/3", "2/3", 0]]}}, "notes_on_the_results": {"notes": ["The relaxed crystal is itself among the listed phases, one built by analogy with a form of ScCo₃B₂."]}, "run_times": {"relaxation_and_ground_state": ["The learned potential PET-OMat, first guess at the structure, which DFT may not use (6 atoms): 7 s on 4 vCPUs (AMD EPYC).", "r²SCAN single point, 15 runs: from 6 s (6 atoms, 588 k-points, light settings) to 52 s (12 atoms, 288 k-points, spin-polarised, light settings) on 4 vCPUs (Intel Xeon), summing to 5.9 min.", "r²SCAN single point, 4 runs (spin-polarised): from 5 s (24 atoms, 147 k-points, light settings) to 24 s (12 atoms, 288 k-points, light settings) on 16 vCPUs, summing to 66 s.", "r²SCAN relaxation, 5 runs (spin-polarised): from 10 s (6 atoms, 832 k-points, 10 steps) to 36 s (12 atoms, 270 k-points, 8 steps) on 16 vCPUs, summing to 1.9 min.", "r²SCAN single point, 4 runs (6 atoms, spin-polarised, light settings): from 18 s (528 k-points) to 25 s (588 k-points) on 4 vCPUs (Intel Xeon), summing to 89 s.", "r²SCAN single point with band energies (6 atoms, 1,600 k-points, bands at 272 k-points, spin-polarised): 9 s on 16 vCPUs (AMD EPYC).", "Together these used 80 vCPU-minutes."]}}